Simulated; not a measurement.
{"formula": "NdVGe3", "space_group": "P6_3/mmc", "property": "phonon-limited electrical resistivity", "method": {"name": "An attempt at harmonic phonons and their coupling to the electrons by linear response in r²SCAN, without spin–orbit coupling, and then at the Boltzmann equation, whose result our own script scales to the converged plasma energy", "program": "our DFT code", "known_error": "In our tests it gave 0.35 to 1.6 times the measured resistivities of 37 compounds, and typically 0.85 times, but no crystal in those tests has 4f moments."}, "notes": ["The 4f moments of Nd, which would scatter the carriers too, are left out.", "The remaining notes are on the crystal's structure and ground state.", "Nd is calculated as trivalent, with its 4f electrons held in the core, so their moment and levels are left out. Its PAW file is pslibrary's, regenerated with an added f projector that was set by agreement with VASP.", "r²SCAN can give a metal moments that are too large, or that the real one lacks, and can choose the wrong order."], "caution": "Some of these results are doubtful; see the notes after them.", "structure": {"cell": {"a": 6.216, "c": 5.746}, "sites": [["Nd", "2c", "1/3", "2/3", 0.25], ["V", "2a", 0, 0, 0], ["Ge", "6h", 0.8029, 0.6058, 0.25]], "relaxed_in": "r²SCAN", "starting_structure": "a calculated one from the Materials Project"}, "values": {"resistivity_300K_microohm_cm": null}, "ground_state": {"method": "r²SCAN", "program": "our DFT code", "energy_above_hull_meV_per_atom": 0, "magnetic_order_without_4f_moments": "antiferromagnetic"}, "notes_on_the_results": {"notes": ["No value is given. The ground state has moments, which a run in PBEsol didn't keep, and this calculation is of the crystal without them.", "The run's numbers follow all the same. They may be far off.", "Our DFT code relaxed the crystal again in r²SCAN, where its volume is 2.0% smaller and its cell's proportions change by 2%. Linear response gave its harmonic phonons and their coupling to the electrons, on a mesh that stands for a supercell 11 Å wide. The electrons' smearing of 0.4 eV, with which the phonons were calculated, can hide a weak charge-density wave. For the sums over the Fermi surface, the phonons and their coupling were interpolated onto a much denser mesh.", "By the Boltzmann equation, phonons give a perfect crystal 52.9 μΩ cm at 300 K, as the inverse of its mean conductivity. It is 61.5 in the plane of a and b, and 41.4 along c.", "Carriers, in r²SCAN: a plasma energy of 2.70 eV, 0.35 states per eV per atom at the Fermi level, and a root mean square speed of 0.39 × 10⁶ m/s. The plasma energy is a root mean square over directions. It is 2.49 in the plane of a and b, and 3.09 along c.", "Scattering: λ = 0.32, and λ_tr = 0.34 with each collision counted by how much it turns the current. Half of λ_tr comes from phonons under 17.1 meV. The lifetime, by Drude's formula, is 12.6 fs.", "In μΩ cm, the resistivity is 1207 λ_tr over the square of the plasma energy in eV, times 0.95 for how fully 300 K excites the phonons, and times 1.00 for the rest: the current favours the states that scatter least, and the bands change within kT of the Fermi level. With only the temperature and the phonons' excitation changed, as in Ziman's formula, it rises by 0.369% per K at 300 K, and falls to 7.83 μΩ cm at 77 K, where that formula errs high. Half of the resistivity at 77 K comes from phonons under 13.5 meV.", "The mean free path, weighted by the current, is 6.13 nm. A square wire 8 nm wide along c, the best of three directions at right angles, would have 66.3 μΩ cm, if its walls scatter every electron diffusely. Wires in other directions may differ: in our two tests on cubic metals, they gave up to 7% more in NiAl, and about twice as much in ReO₃.", "By Drude's formula, the resistivity is scaled from the plasma energy on the Fermi surface's mesh to the converged one. The mean free path isn't scaled, and its change with the mesh isn't given. With an eighth of the points on the mesh for the Fermi surface, the resistivity comes out within 1%, and the wire's differs by 1%. The full mesh's density of states is within 3% of the converged one. The phonons' own mesh wasn't refined."]}, "run_times": {"this_property": ["Our DFT code, r²SCAN single point, 2 runs (10 atoms): 8 s (4×4×4 k-mesh) and 16 s (576 k-points) on 4 vCPUs (AMD EPYC).", "Our DFT code, r²SCAN relaxation (10 atoms, 252 k-points, 6 steps): 18 s on 4 vCPUs (AMD EPYC).", "Our DFT code, r²SCAN DFPT electron–phonon coupling with its ground state, Boltzmann resistivity and Eliashberg equations (10 atoms, 6×6×6 k-mesh, 2×2×2 q-mesh, 16×16×16 fine k- and q-mesh): 9.9 min on 60 vCPUs (AMD EPYC).", "Together these used 9.9 vCPU-hours."]}}